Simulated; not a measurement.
{"formula": "MnCo3", "space_group": "I4/mmm", "property": "magnetic moments under pressure", "method": {"name": "r²SCAN, from cells of slightly less and more volume with the shape and atoms relaxed, at 0 K", "program": "dft", "known_error": "In our tests of r²SCAN on three strongly magnetic metals, the net moment's fall with pressure was within 12% of the measured one in two of them, but three times too small in YFe₂, and in 29 crystals whose d ln m/d ln V was 1 or more, another meta-GGA found no magnetic order in half, and typically differed by a factor of two in the rest."}, "notes": ["The remaining notes are on the crystal's structure and ground state.", "r²SCAN puts the magnetic metals Cr, Fe and Co too low in energy beside many of their compounds, so one that has been made can seem unstable, most of all where that element is among its competing phases.", "r²SCAN can give a metal moments that are too large, or that the real one lacks, and can choose the wrong order."], "caution": "The crystal's structure or ground state is in some doubt; see the notes after the results.", "structure": {"cell": {"a": 4.019, "c": 11.407}, "sites": [["Mn", "4e", 0, 0, 0.1256], ["Co", "4c", 0, 0.5, 0], ["Co", "4d", 0, 0.5, 0.25], ["Co", "4e", 0, 0, 0.3763]], "relaxed_in": "r²SCAN", "starting_structure": "a calculated one from the Alexandria database"}, "values": {"log_moment_slope_with_log_volume": 0.38, "hydrostatic_bulk_modulus_GPa": 186}, "ground_state": {"method": "r²SCAN", "program": "dft", "energy_above_hull_meV_per_atom": 7, "magnetic_order": "ferromagnetic"}, "notes_on_the_results": {"notes": ["With 2% less and more volume (steps of 0.02 in ln V), and the shape and atoms relaxed, in the same magnetic order, the pressure changes by +3.89 and −3.56 GPa, which is a bulk modulus of 186 GPa. Each 1% of volume changes a by 0.33% and c by 0.34%.", "The integral of the spin density's size, which is 2.50 μB per atom, changes by −0.78% when squeezed and by +0.72% when stretched, so d ln m/d ln V is 0.38. The net moment changes by −0.056 and +0.048 μB per formula unit.", "The remaining notes are on the crystal's structure and ground state.", "The crystal's relaxation moved far from the starting structure."]}, "run_times": {"this_property": ["r²SCAN relaxation in a fixed cell, 5 runs (8 atoms, 864 k-points, spin-polarised): from 7 s (1 step) to 20 s (4 steps) on 16 vCPUs (AMD EPYC), summing to 65 s."]}}